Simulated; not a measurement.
{"formula": "K2CuF5", "space_group": "P4/mmm", "property": "refractive index and optical absorption", "method": {"name": "r²SCAN by independent particles, moved to HSE06's gap, without excitons, local fields, phonons or spin–orbit coupling", "program": "dft", "known_error": "We have no test on magnets, and in our tests on 54 other crystals with direct gaps over 1.2 eV, it missed the refractive index measured below the gap by 3% on average."}, "notes": ["The onsets share the error of HSE06's gap. In our tests on 44 magnetic insulators of 3d metals, HSE06 missed the measured gap, mostly an edge of absorption, by 0.7 eV on average, and was usually too wide.", "The remaining notes are on the crystal's structure and ground state.", "r²SCAN can choose the wrong magnetic order, or give one to a crystal that really has none."], "caution": "Some of these results are doubtful; see the notes after them.", "structure": {"cell": {"a": 5.881, "c": 3.777}, "sites": [["K", "2e", 0, 0.5, 0.5], ["Cu", "1a", 0, 0, 0], ["F", "1b", 0, 0, 0.5], ["F", "4j", 0.2253, 0.2253, 0]], "relaxed_in": "r²SCAN", "starting_structure": "a calculated one from the Alexandria database"}, "values": {"refractive_index_at_long_wavelengths": 1.54, "electronic_permittivity": 2.36, "refractive_index_at_589_nm": 1.58, "refractive_index_at_589_nm_by_polarisation": {"across c": 1.53, "along c": 1.67}, "birefringence_at_long_wavelengths": 0.11, "birefringence_at_589_nm": 0.147, "abbe_number": 17, "onset_of_direct_absorption_at_1_per_μm_eV": 4.32, "onset_above_band_gap_eV": 0.69, "onset_of_direct_absorption_at_10_per_μm_eV": 4.35, "direct_absorption_at_589_nm_per_μm": 0, "efficiency_of_an_ideal_solar_cell_0.5_μm_thick_by_direct_absorption_percent": 0.0}, "ground_state": {"method": "r²SCAN", "program": "dft", "energy_above_hull_meV_per_atom": 16, "magnetic_order": "antiferromagnetic"}, "notes_on_the_results": {"notes": ["Every transition is moved up by 2.24 eV, which makes the least direct gap 3.65 eV, as in HSE06. That is also its band gap, to within 0.02 eV.", "The transition across r²SCAN's least direct gap is forbidden or nearly so: its Kane energy 2|p|²/m is under 0.01 eV. No transition at that point up to 3.0 eV higher has a mean Kane energy of 1 eV.", "Direct absorption that is under 1 per μm, but can still matter in a thick piece, begins at the least direct gap of 3.65 eV.", "The polarisations' onsets lie close together: their spread, from where one reaches 1 per μm to where all do, is 0.06 eV.", "Up to 11 eV, the mean ε₂, smoothed by 0.1 eV, has 5 peaks, of which the lowest in energy and the most prominent are 3.9 at 4.5 eV, 3.3 at 5.5 eV, 3.2 at 6.4 eV and 1.5 at 7.1 eV.", "The shift exceeds the gap that it corrects, so the strength of the absorption near the edge is uncertain. Where that absorption is strong, the index is uncertain too, even at long wavelengths. In a magnet one shift for all transitions is crude, and those within an ion's own shell, which colour many such crystals, are missing.", "The remaining notes are on the crystal's structure and ground state.", "The crystal lies 16 meV per atom above another structure of this formula, one from our own calculations in space group Pnma.", "Without a U, the gap in r²SCAN of a compound with moments on an open d shell can be several times too narrow."]}, "run_times": {"this_property": ["HSE06 single point with band energies (16 atoms, 3×3×3 k-mesh, bands at 6 k-points, spin-polarised): 47 s on 16 vCPUs (Intel Xeon Platinum 8175M).", "r²SCAN single point with independent-particle optics (16 atoms, 192 k-points, 48-point k-mesh for the optics, 126 bands, k·p interpolation between the k-points, spin-polarised): 21 s on 16 vCPUs (AMD EPYC).", "r²SCAN single point with independent-particle optics (16 atoms, 192 k-points, 1 k-point for the optics, 22 empty bands, spin-polarised): 16 s on 16 vCPUs (AMD EPYC).", "Together these used 22 vCPU-minutes."]}}